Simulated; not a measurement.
{"material": "amorphous SiO₂/largely crystalline HfO₂ with an oxide layer of 75% Ba and 25% Ca", "family": "dipole layers between amorphous silica and largely crystalline hafnia", "design": {"dopant": "Ca", "codopant": "Ba", "share": 75}, "added_cations_1e14_per_cm2": {"Ba": 5.44, "Ca": 1.81}, "method": "Learned potentials made this structure. NEP89 quenched the two films, and PET-MAD relaxed them, and then, with every mass set to 25 u, melted the middle of the stack at 5000 K, held it at 3200 K for 4.5 ps, cooled it to 1400 K in 9 ps and then to 100 K, and relaxed it. r²SCAN at 500 eV (PAW, Γ point, dipole correction) then relaxed it for up to 12 steps, towards 0.12 eV/Å. Atoms tagged 0 stayed where the potentials put them, and those tagged 2 moved as one body. The undoped stacks' and crystalline oxides' values were calculated beforehand in the DFT code, with the same PAW files. A threshold shift is the vacuum step of a blank, which is the same stack with a layer of HfO₂, less this stack's.", "check_against_measurements": "This method missed its check: for six elements, differences between mean shifts were 0.32 V off, where 0.25 was allowed and predicting no change gives 0.44. That supports a large change's direction, and not its size. The other quantities are unchecked. No measured shift was compared for Ba. No measured shift was compared for Ca.", "limits": "There is no silicon channel, gate metal or fixed charge, and the layer was put at the interface by hand. The potentials have no explicit long-range electrostatics. PET-MAD's energies favour large dipoles more than r²SCAN's do, so it probably exaggerates differences between layers. The slab's free faces can set its gap. The melt's height is fixed by an assumed volume for each oxide, which the added thickness mostly repeats.", "note": "This is one small glass. Its step scatters from glass to glass by 0.6 to 1.2 V, depending on the layer, so only the mean of many is a prediction. A state's shares are as the DFT code divides it among the atoms, and another division would give other shares.", "zero_of_the_shifts": "The blank only adds HfO₂ to HfO₂, which should shift nothing, yet its vacuum step lies 0.26 ± 0.05 V from that of the stack with no layer, for an unknown cause. So the zero of these shifts is unsure by about that much, and those from the blank were mostly more negative than the measured ones.", "threshold_shift_of_all_cells_V": {"mean": -1.33, "standard_error": 0.085, "cells": 128, "mean_from_the_stack_with_no_layer": -1.065}, "r2SCAN": {"vacuum_step_hafnia_less_silica_eV": -0.034, "slab_gap_eV": 4.075, "highest_filled_state_shares": {"Si": 0.0, "O": 0.96, "Hf": 0.04, "Ba": 0.0, "Ca": 0.0}, "lowest_empty_state_shares": {"Si": 0.3, "O": 0.67, "Hf": 0.0, "Ba": 0.02, "Ca": 0.01}, "threshold_shift_V": -1.214, "largest_force_left_eV_per_angstrom": 0.119, "dopants": {"Ba": {"effective_coordination_number": 6.3, "oxygen_bond_angstrom": 2.778, "share_of_its_oxygens_on_Si": 0.69, "share_of_its_oxygens_on_Hf": 0.44}, "Ca": {"effective_coordination_number": 4.51, "oxygen_bond_angstrom": 2.343, "share_of_its_oxygens_on_Si": 1.0, "share_of_its_oxygens_on_Hf": 0.0}}, "Si_O_Si_bridges": 39, "oxygens_on_one_Si": 18, "O_O_bonds": 0}, "structure_from_the_learned_potentials": {"cell_angstrom": [10.5, 10.5, 29.0], "elements": "Si O O O O O O Si O Si O O Si O Si Si O O O O O O O Si O Si Si Si O Si O O Si O Si O O O Si Si O O O O O O Si Si O O O O O O Si Si O O O O O Si Si O O O O Si O Si O Si Hf O O Hf O O Hf Hf Hf O O Hf O O Hf O O O O O O Hf Hf O O Hf O O O O O O O O Hf O O Hf O O Hf Hf O O Hf O O O O O O Hf O Hf O O O Hf O O O Hf Hf Hf Hf O O O O O Hf Hf Ba O O Ca Ba Ba O O Ca O Ba O O Ba O Ba", "tags": "1110101010101110100110010101011000111110100101100001110011010011010000012111122211122211212122121112111211122212212212112221211112122121212122221111111111111111", "positions_angstrom": [[6.132, 2.549, 13.757], [1.889, 0.097, 10.938], [4.828, 6.273, 12.389], [4.388, 4.452, 5.933], [3.049, 8.357, 11.658], [7.135, 4.186, 5.866], [9.715, 2.492, 12.303], [8.097, 5.47, 6.242], [7.134, 0.092, 11.644], [2.338, 1.19, 5.677], [6.302, 1.413, 9.662], [5.652, 2.505, 7.31], [5.633, 7.353, 9.497], [6.903, 6.354, 9.834], [1.983, 9.393, 16.105], [0.326, 8.301, 8.302], [8.34, 8.22, 11.656], [5.387, 7.601, 7.911], [7.51, 8.94, 6.844], [6.243, 8.617, 13.134], [3.423, 5.584, 15.47], [2.685, 3.723, 7.645], [7.8, 0.941, 7.435], [9.29, 3.109, 13.737], [9.202, 10.196, 5.289], [5.944, 1.089, 11.219], [0.176, 9.542, 5.62], [3.595, 6.783, 11.533], [9.549, 5.746, 5.541], [2.992, 1.295, 10.928], [5.121, 3.762, 14.183], [5.148, 8.707, 5.649], [6.307, 1.23, 8.082], [0.181, 9.492, 7.234], [1.766, 8.978, 10.848], [7.745, 3.803, 9.943], [9.781, 6.079, 11.113], [4.198, 6.742, 9.956], [7.412, 5.01, 9.01], [5.132, 10.328, 5.905], [9.652, 2.131, 15.016], [1.743, 5.409, 5.705], [5.978, 4.854, 8.147], [2.35, 5.768, 11.63], [0.517, 6.892, 7.512], [3.449, 1.758, 9.384], [4.817, 4.722, 15.491], [0.481, 6.482, 5.938], [0.49, 7.967, 5.152], [2.345, 2.781, 5.22], [3.814, 0.568, 5.36], [6.02, 8.663, 10.382], [1.633, 8.572, 9.267], [0.406, 8.479, 11.579], [2.765, 4.144, 6.075], [6.256, 7.944, 6.58], [5.998, 2.463, 12.069], [5.851, 1.106, 14.358], [8.501, 5.274, 7.817], [4.425, 0.525, 11.425], [6.557, 0.323, 5.242], [7.849, 10.387, 6.173], [6.905, 8.958, 11.748], [9.573, 8.216, 9.332], [1.267, 0.123, 5.048], [1.011, 2.655, 9.336], [5.297, 0.058, 7.531], [2.272, 2.344, 8.391], [1.971, 1.234, 7.261], [5.749, 4.013, 6.756], [7.004, 6.656, 5.962], [9.656, 7.624, 10.886], [9.958, 2.201, 23.517], [6.31, 5.727, 18.653], [7.426, 3.8, 20.255], [1.135, 5.715, 19.78], [2.019, 2.744, 18.038], [3.56, 3.95, 23.944], [2.118, 7.448, 22.422], [4.708, 5.698, 23.51], [2.572, 4.61, 17.13], [4.572, 7.938, 19.774], [4.478, 3.799, 16.796], [9.956, 5.7, 23.525], [5.958, 5.699, 21.925], [6.0, 0.448, 23.891], [0.907, 2.234, 19.723], [1.948, 3.873, 20.401], [8.808, 7.451, 23.952], [7.358, 0.322, 20.32], [8.812, 0.457, 23.952], [2.104, 0.586, 20.205], [8.809, 3.949, 23.947], [4.707, 9.195, 23.515], [4.92, 6.084, 19.969], [0.708, 9.193, 21.94], [0.747, 9.084, 18.838], [8.265, 2.031, 19.454], [9.938, 7.026, 19.814], [0.751, 3.952, 23.89], [7.255, 7.416, 20.359], [6.101, 5.74, 15.59], [9.981, 4.309, 19.751], [3.236, 9.197, 22.128], [9.868, 0.831, 20.196], [2.682, 2.594, 11.751], [0.576, 2.174, 16.444], [8.487, 2.201, 22.128], [0.752, 0.45, 23.89], [7.373, 7.45, 22.418], [2.934, 9.184, 17.422], [3.56, 7.448, 23.942], [9.959, 9.199, 23.527], [8.366, 5.61, 19.683], [8.486, 9.202, 22.141], [3.232, 5.698, 22.126], [9.798, 9.352, 20.105], [0.714, 2.199, 21.934], [6.205, 8.616, 17.597], [7.07, 1.663, 18.032], [0.706, 5.703, 21.938], [3.238, 2.197, 22.133], [6.001, 3.955, 23.89], [6.234, 9.226, 19.524], [3.56, 0.446, 23.946], [6.978, 6.9, 16.974], [4.619, 10.366, 19.393], [8.673, 9.051, 18.514], [1.321, 3.865, 15.781], [7.374, 0.451, 22.424], [2.133, 7.434, 20.359], [8.485, 5.701, 22.137], [6.0, 7.445, 23.886], [10.006, 7.674, 17.59], [7.371, 3.951, 22.418], [2.85, 9.239, 19.369], [4.707, 2.198, 23.523], [0.695, 8.354, 16.132], [5.961, 2.205, 21.94], [8.668, 6.029, 17.768], [0.75, 7.45, 23.9], [5.961, 9.194, 21.933], [2.122, 3.948, 22.417], [2.123, 0.447, 22.419], [1.275, 6.465, 14.236], [9.933, 2.139, 18.119], [9.823, 4.638, 13.73], [4.416, 9.8, 13.639], [7.388, 5.927, 13.099], [4.695, 2.337, 19.123], [3.404, 5.315, 18.986], [1.405, 0.429, 16.135], [0.67, 4.195, 11.467], [2.756, 9.039, 14.746], [7.684, 0.048, 16.111], [8.485, 7.839, 16.073], [1.074, 6.02, 17.768], [4.501, 4.126, 10.605], [7.612, 3.209, 13.911], [9.301, 1.631, 10.051]]}, "structure_after_r2SCAN": {"cell_angstrom": [10.5, 10.5, 29.0], "elements": "Si O O O O O O Si O Si O O Si O Si Si O O O O O O O Si O Si Si Si O Si O O Si O Si O O O Si Si O O O O O O Si Si O O O O O O Si Si O O O O O Si Si O O O O Si O Si O Si Hf O O Hf O O Hf Hf Hf O O Hf O O Hf O O O O O O Hf Hf O O Hf O O O O O O O O Hf O O Hf O O Hf Hf O O Hf O O O O O O Hf O Hf O O O Hf O O O Hf Hf Hf Hf O O O O O Hf Hf Ba O O Ca Ba Ba O O Ca O Ba O O Ba O Ba", "tags": "1110101010101110100110010101011000111110100101100001110011010011010000012111122211122211212122121112111211122212212212112221211112122121212122221111111111111111", "positions_angstrom": [[6.279, 2.526, 13.691], [1.941, 0.094, 10.913], [4.918, 6.292, 12.317], [4.388, 4.452, 5.933], [3.1, 8.348, 11.586], [7.135, 4.186, 5.866], [9.805, 2.428, 12.186], [8.097, 5.47, 6.242], [7.201, 0.05, 11.588], [2.338, 1.19, 5.677], [6.336, 1.398, 9.648], [5.652, 2.505, 7.31], [5.652, 7.322, 9.49], [6.923, 6.325, 9.828], [2.142, 9.307, 15.921], [0.326, 8.301, 8.302], [8.389, 8.189, 11.639], [5.387, 7.601, 7.911], [7.51, 8.94, 6.844], [6.318, 8.611, 13.126], [3.601, 5.56, 15.36], [2.685, 3.723, 7.645], [7.8, 0.941, 7.435], [9.424, 3.042, 13.632], [9.202, 10.196, 5.289], [6.008, 1.056, 11.198], [0.176, 9.542, 5.62], [3.646, 6.779, 11.503], [9.549, 5.746, 5.541], [3.043, 1.288, 10.916], [5.263, 3.764, 14.014], [5.148, 8.707, 5.649], [6.307, 1.23, 8.082], [0.181, 9.492, 7.234], [1.808, 8.979, 10.823], [7.78, 3.755, 9.9], [9.85, 6.076, 11.038], [4.215, 6.709, 9.919], [7.42, 4.983, 9.006], [5.132, 10.328, 5.905], [9.826, 2.055, 14.873], [1.743, 5.409, 5.705], [5.978, 4.854, 8.147], [2.416, 5.754, 11.632], [0.517, 6.892, 7.512], [3.462, 1.753, 9.365], [4.98, 4.696, 15.346], [0.481, 6.482, 5.938], [0.49, 7.967, 5.152], [2.345, 2.781, 5.22], [3.814, 0.568, 5.36], [6.063, 8.634, 10.362], [1.643, 8.578, 9.242], [0.442, 8.493, 11.547], [2.765, 4.144, 6.075], [6.256, 7.944, 6.58], [6.137, 2.428, 12.018], [5.982, 1.094, 14.302], [8.501, 5.274, 7.817], [4.484, 0.522, 11.409], [6.557, 0.323, 5.242], [7.849, 10.387, 6.173], [6.954, 8.922, 11.725], [9.574, 8.237, 9.32], [1.267, 0.123, 5.048], [1.01, 2.658, 9.323], [5.297, 0.058, 7.531], [2.272, 2.344, 8.391], [1.971, 1.234, 7.261], [5.749, 4.013, 6.756], [7.004, 6.656, 5.962], [9.706, 7.624, 10.863], [10.084, 2.091, 23.308], [6.453, 5.646, 18.448], [7.543, 3.698, 20.042], [1.274, 5.604, 19.585], [2.193, 2.65, 17.834], [3.686, 3.839, 23.735], [2.244, 7.338, 22.213], [4.834, 5.588, 23.301], [2.752, 4.514, 16.968], [4.719, 7.83, 19.573], [4.681, 3.731, 16.619], [10.082, 5.59, 23.317], [6.084, 5.589, 21.716], [6.126, 0.338, 23.682], [1.069, 2.113, 19.524], [2.084, 3.76, 20.194], [8.934, 7.341, 23.744], [7.508, 0.22, 20.108], [8.938, 0.347, 23.743], [2.257, 0.483, 19.998], [8.935, 3.838, 23.738], [4.833, 9.085, 23.307], [5.077, 5.984, 19.781], [0.834, 9.083, 21.732], [0.895, 8.972, 18.674], [8.437, 1.941, 19.254], [10.082, 6.91, 19.62], [0.877, 3.841, 23.681], [7.394, 7.313, 20.147], [6.264, 5.706, 15.41], [10.115, 4.19, 19.524], [3.362, 9.087, 21.919], [10.02, 0.727, 20.005], [2.742, 2.588, 11.741], [0.79, 2.095, 16.256], [8.613, 2.091, 21.919], [0.878, 0.34, 23.681], [7.499, 7.34, 22.21], [3.086, 9.104, 17.237], [3.686, 7.338, 23.734], [10.085, 9.089, 23.318], [8.507, 5.498, 19.481], [8.612, 9.092, 21.932], [3.358, 5.588, 21.918], [9.936, 9.255, 19.928], [0.84, 2.089, 21.726], [6.367, 8.542, 17.392], [7.255, 1.574, 17.835], [0.832, 5.593, 21.73], [3.364, 2.087, 21.925], [6.127, 3.845, 23.682], [6.377, 9.127, 19.323], [3.686, 0.336, 23.738], [7.148, 6.828, 16.808], [4.766, 10.258, 19.181], [8.83, 8.946, 18.32], [1.517, 3.793, 15.579], [7.5, 0.341, 22.215], [2.277, 7.31, 20.153], [8.611, 5.591, 21.928], [6.126, 7.335, 23.677], [10.167, 7.575, 17.423], [7.497, 3.841, 22.21], [3.002, 9.128, 19.187], [4.833, 2.088, 23.314], [0.817, 8.33, 15.977], [6.087, 2.095, 21.731], [8.833, 5.927, 17.577], [0.876, 7.34, 23.691], [6.087, 9.084, 21.724], [2.248, 3.838, 22.209], [2.249, 0.337, 22.211], [1.391, 6.37, 14.206], [10.117, 1.998, 17.907], [9.958, 4.57, 13.592], [4.537, 9.834, 13.655], [7.541, 5.897, 13.036], [4.863, 2.225, 18.942], [3.569, 5.198, 18.815], [1.646, 0.372, 15.875], [0.713, 4.182, 11.4], [2.894, 8.857, 14.578], [7.933, -0.058, 15.946], [8.658, 7.718, 15.866], [1.246, 5.93, 17.568], [4.578, 4.122, 10.702], [7.759, 3.167, 13.85], [9.337, 1.532, 10.0]]}, "run_times": ["melt and quench of 2 cells with the learned potential PET-MAD, 64 runs (160 atoms): 2,040 to 4,809 s each on 4 vCPUs (AMD EPYC, Intel Xeon).", "r²SCAN relaxation, 128 runs (160 atoms): 93 to 1,182 s each on 16 vCPUs (AMD EPYC, Intel Xeon).", "HSE06 single point, 4 runs (160 atoms): 399 to 710 s each on 16 vCPUs (AMD EPYC, Intel Xeon)."]}